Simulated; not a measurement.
{"material": "amorphous SiO₂/largely crystalline HfO₂ with an oxide layer of 50% La and 50% Mo", "family": "dipole layers between amorphous silica and largely crystalline hafnia", "design": {"dopant": "La", "codopant": "Mo", "share": 50}, "added_cations_1e14_per_cm2": {"La": 3.63, "Mo": 3.63}, "method": "Learned potentials made this structure. NEP89 quenched the two films, and PET-MAD relaxed them, and then, with every mass set to 25 u, melted the middle of the stack at 5000 K, held it at 3200 K for 4.5 ps, cooled it to 1400 K in 9 ps and then to 100 K, and relaxed it. r²SCAN at 500 eV (PAW, Γ point, dipole correction) then relaxed it for up to 12 steps, towards 0.12 eV/Å. Atoms tagged 0 stayed where the potentials put them, and those tagged 2 moved as one body. The undoped stacks' and crystalline oxides' values were calculated beforehand in the DFT code, with the same PAW files. A threshold shift is the vacuum step of a blank, which is the same stack with a layer of HfO₂, less this stack's.", "check_against_measurements": "This method missed its check: for six elements, differences between mean shifts were 0.32 V off, where 0.25 was allowed and predicting no change gives 0.44. That supports a large change's direction, and not its size. The other quantities are unchecked. No measured shift was compared for Mo.", "limits": "There is no silicon channel, gate metal or fixed charge, and the layer was put at the interface by hand. The potentials have no explicit long-range electrostatics. PET-MAD's energies favour large dipoles more than r²SCAN's do, so it probably exaggerates differences between layers. The slab's free faces can set its gap. The melt's height is fixed by an assumed volume for each oxide, which the added thickness mostly repeats.", "note": "This is one small glass. Its step scatters from glass to glass by 0.6 to 1.2 V, depending on the layer, so only the mean of many is a prediction. A state's shares are as the DFT code divides it among the atoms, and another division would give other shares.", "zero_of_the_shifts": "The blank only adds HfO₂ to HfO₂, which should shift nothing, yet its vacuum step lies 0.26 ± 0.05 V from that of the stack with no layer, for an unknown cause. So the zero of these shifts is unsure by about that much, and those from the blank were mostly more negative than the measured ones.", "threshold_shift_of_all_cells_V": {"mean": -0.446, "standard_error": 0.066, "cells": 127, "mean_from_the_stack_with_no_layer": -0.179}, "r2SCAN": {"vacuum_step_hafnia_less_silica_eV": 0.314, "slab_gap_eV": 3.102, "highest_filled_state_shares": {"O": 0.95, "Si": 0.0, "Hf": 0.05, "La": 0.0, "Mo": 0.0}, "lowest_empty_state_shares": {"O": 0.39, "Si": 0.0, "Hf": 0.02, "La": 0.04, "Mo": 0.55}, "threshold_shift_V": -1.603, "largest_force_left_eV_per_angstrom": 0.533, "dopants": {"La": {"effective_coordination_number": 4.92, "oxygen_bond_angstrom": 2.391, "share_of_its_oxygens_on_Si": 0.05, "share_of_its_oxygens_on_Hf": 0.32}, "Mo": {"effective_coordination_number": 3.94, "oxygen_bond_angstrom": 1.774, "share_of_its_oxygens_on_Si": 0.0, "share_of_its_oxygens_on_Hf": 0.31}}, "Si_O_Si_bridges": 48, "oxygens_on_one_Si": 0, "O_O_bonds": 0}, "structure_from_the_learned_potentials": {"cell_angstrom": [10.5, 10.5, 30.0], "elements": "O O O Si O Si Si Si Si O O O Si O O Si O O Si O Si O O Si O Si O Si O Si O O O O O Si O O Si O Si O O O O O O Si O O O O O O O Si O Si Si Si Si O Si O O O O O Si O O O O Hf O Hf Hf O O O O O O O O O Hf Hf O O O Hf O Hf O O O O Hf O Hf O O O Hf O Hf Hf O O O O Hf Hf Hf O Hf Hf O Hf O O O Hf Hf Hf O O O Hf O Hf O O O O O O O O Hf O O O La O O O O O Mo O O O O O La O Mo O O O O O Mo La La O O Mo", "tags": "10100111100101111100001100001000111111010101001000010001111010110101010022122122122221112121112222212211211121221221111211112212122111212111122211111111111111111111111111", "positions_angstrom": [[2.934, 5.314, 10.022], [8.64, 5.703, 7.454], [2.185, 9.796, 9.108], [5.654, 4.928, 6.644], [6.681, 10.021, 8.753], [5.957, 0.936, 9.008], [0.639, 4.21, 11.716], [2.592, 6.322, 11.267], [1.657, 4.834, 9.117], [6.353, 4.644, 8.09], [8.553, 8.902, 7.336], [0.968, 2.692, 12.234], [1.719, 0.686, 8.435], [8.335, 1.029, 11.876], [6.259, 8.127, 11.722], [9.265, 10.293, 11.32], [4.601, 0.671, 9.892], [0.296, 0.214, 11.726], [2.967, 1.622, 5.866], [2.766, 3.223, 5.555], [8.082, 9.222, 8.833], [2.188, 3.916, 7.924], [7.891, 7.844, 9.68], [1.391, 1.367, 11.35], [8.873, 7.211, 5.307], [7.969, 4.474, 8.301], [9.904, 9.843, 5.295], [2.728, 4.519, 6.508], [9.63, 4.376, 12.215], [0.227, 0.651, 5.836], [0.451, 7.987, 6.676], [4.494, 1.259, 5.372], [7.241, 3.495, 12.005], [9.127, 10.144, 9.703], [8.35, 4.503, 9.852], [2.79, 8.325, 9.289], [1.407, 1.596, 9.751], [6.98, 9.428, 16.155], [8.563, 2.838, 5.913], [2.903, 1.152, 11.909], [8.208, 5.837, 5.883], [6.863, 1.91, 9.936], [2.876, 1.287, 7.46], [5.623, 1.369, 12.188], [8.455, 3.114, 7.526], [5.592, 3.574, 5.779], [1.591, 5.436, 12.21], [9.53, 8.482, 6.122], [0.432, 0.506, 7.451], [6.58, 5.996, 5.836], [1.726, 0.815, 5.174], [1.927, 7.621, 10.513], [4.114, 5.325, 6.77], [0.811, 6.047, 8.462], [7.326, 1.817, 5.497], [7.753, 7.734, 11.298], [4.244, 9.586, 12.121], [4.368, 0.581, 11.498], [4.695, 8.18, 11.44], [1.43, 6.865, 7.21], [7.018, 1.949, 11.551], [1.761, 5.754, 6.059], [8.231, 4.67, 11.451], [0.633, 4.111, 10.113], [8.563, 4.352, 5.227], [3.904, 6.883, 12.038], [5.712, 1.647, 7.611], [4.324, 8.283, 9.849], [5.797, 2.002, 6.04], [7.917, 6.21, 11.794], [2.737, 7.598, 7.841], [9.898, 2.016, 5.532], [8.151, 3.03, 23.013], [9.624, 10.029, 24.398], [1.848, 8.021, 17.303], [9.626, 3.029, 24.398], [1.787, 8.279, 23.294], [7.886, 4.919, 17.397], [0.42, 4.777, 24.765], [2.9, 6.529, 23.01], [4.216, 1.246, 20.925], [5.621, 6.531, 22.816], [8.479, 1.281, 24.826], [3.228, 4.779, 24.824], [8.149, 6.532, 23.014], [1.672, 8.602, 14.565], [5.292, 3.039, 20.694], [2.612, 8.25, 19.413], [0.42, 8.28, 24.768], [6.712, 8.267, 21.217], [5.62, 10.03, 22.817], [5.261, 10.01, 20.697], [1.371, 3.032, 19.085], [0.006, 6.509, 20.742], [0.374, 3.029, 22.81], [5.668, 1.279, 24.773], [2.902, 3.03, 23.009], [8.48, 8.282, 24.826], [4.374, 3.028, 24.4], [3.849, 3.012, 19.233], [7.038, 1.281, 23.302], [3.227, 1.28, 24.823], [9.204, 7.346, 16.37], [9.148, 9.916, 18.986], [7.039, 4.78, 23.3], [6.647, 9.99, 19.235], [5.312, 6.589, 20.629], [0.069, 10.018, 20.693], [0.371, 10.028, 22.811], [10.446, 3.248, 16.769], [0.372, 6.53, 22.811], [8.481, 4.782, 24.825], [7.938, 8.302, 19.632], [7.036, 8.281, 23.303], [1.789, 4.778, 23.294], [1.501, 1.254, 21.085], [2.729, 4.817, 19.471], [2.767, 1.248, 19.437], [6.756, 4.898, 21.069], [4.371, 10.029, 24.401], [3.822, 9.978, 19.116], [8.942, 4.72, 14.789], [1.486, 8.34, 21.127], [8.037, 4.68, 19.464], [1.788, 1.28, 23.294], [9.625, 6.53, 24.397], [9.141, 2.994, 19.208], [5.669, 4.779, 24.77], [6.657, 3.017, 19.255], [4.372, 6.528, 24.4], [5.624, 3.029, 22.816], [7.908, 1.305, 19.467], [9.494, 4.729, 20.952], [3.98, 9.182, 16.025], [3.227, 8.279, 24.822], [4.159, 8.249, 20.893], [0.42, 1.28, 24.765], [6.732, 1.272, 21.156], [1.522, 4.67, 21.154], [9.446, 1.207, 20.872], [0.095, 2.991, 20.673], [2.899, 10.03, 23.01], [8.148, 10.03, 23.014], [5.668, 8.279, 24.775], [9.895, 2.409, 14.611], [3.894, 6.6, 18.949], [9.443, 8.325, 21.027], [3.736, 6.526, 15.426], [1.392, 6.47, 19.341], [5.215, 1.225, 15.752], [2.137, 7.241, 15.63], [1.278, 9.986, 19.063], [7.758, 1.359, 17.333], [4.232, 4.865, 20.866], [0.326, 0.544, 15.492], [6.745, 6.449, 15.347], [5.282, 7.654, 16.868], [1.008, 5.994, 15.344], [1.691, 3.104, 16.858], [9.022, 6.562, 19.289], [7.818, 1.226, 14.557], [2.458, 1.457, 17.31], [1.944, 2.838, 15.118], [2.531, 4.59, 17.328], [8.286, 5.869, 15.95], [2.907, 0.26, 15.174], [10.374, 9.442, 16.972], [8.779, 8.852, 11.931], [6.504, 6.927, 18.998], [6.862, 0.675, 15.955]]}, "structure_after_r2SCAN": {"cell_angstrom": [10.5, 10.5, 30.0], "elements": "O O O Si O Si Si Si Si O O O Si O O Si O O Si O Si O O Si O Si O Si O Si O O O O O Si O O Si O Si O O O O O O Si O O O O O O O Si O Si Si Si Si O Si O O O O O Si O O O O Hf O Hf Hf O O O O O O O O O Hf Hf O O O Hf O Hf O O O O Hf O Hf O O O Hf O Hf Hf O O O O Hf Hf Hf O Hf Hf O Hf O O O Hf Hf Hf O O O Hf O Hf O O O O O O O O Hf O O O La O O O O O Mo O O O O O La O Mo O O O O O Mo La La O O Mo", "tags": "10100111100101111100001100001000111111010101001000010001111010110101010022122122122221112121112222212211211121221221111211112212122111212111122211111111111111111111111111", "positions_angstrom": [[2.942, 5.325, 10.015], [8.64, 5.703, 7.454], [2.179, 9.788, 9.086], [5.654, 4.928, 6.644], [6.681, 10.021, 8.753], [5.956, 0.936, 9.019], [0.663, 4.209, 11.762], [2.604, 6.327, 11.274], [1.659, 4.836, 9.129], [6.353, 4.644, 8.09], [8.553, 8.902, 7.336], [0.962, 2.687, 12.21], [1.719, 0.686, 8.435], [8.295, 0.989, 11.9], [6.274, 8.143, 11.657], [9.262, 10.289, 11.322], [4.6, 0.672, 9.881], [0.286, 0.212, 11.669], [2.967, 1.622, 5.866], [2.766, 3.223, 5.555], [8.082, 9.222, 8.833], [2.188, 3.916, 7.924], [7.918, 7.832, 9.653], [1.378, 1.368, 11.34], [8.873, 7.211, 5.307], [7.969, 4.474, 8.301], [9.904, 9.843, 5.295], [2.728, 4.519, 6.508], [9.638, 4.422, 12.242], [0.227, 0.651, 5.836], [0.451, 7.987, 6.676], [4.494, 1.259, 5.372], [7.305, 3.468, 12.04], [9.106, 10.157, 9.701], [8.356, 4.474, 9.849], [2.792, 8.324, 9.293], [1.388, 1.608, 9.727], [6.347, 10.137, 16.55], [8.563, 2.838, 5.913], [2.893, 1.181, 11.848], [8.208, 5.837, 5.883], [6.87, 1.918, 9.936], [2.876, 1.287, 7.46], [5.59, 1.408, 12.16], [8.455, 3.114, 7.526], [5.592, 3.574, 5.779], [1.621, 5.437, 12.22], [9.53, 8.482, 6.122], [0.432, 0.506, 7.451], [6.58, 5.996, 5.836], [1.726, 0.815, 5.174], [1.929, 7.616, 10.508], [4.114, 5.325, 6.77], [0.811, 6.047, 8.462], [7.326, 1.817, 5.497], [7.767, 7.737, 11.272], [4.256, 9.592, 12.071], [4.346, 0.592, 11.497], [4.706, 8.192, 11.42], [1.43, 6.865, 7.21], [7.003, 1.931, 11.557], [1.761, 5.754, 6.059], [8.241, 4.676, 11.446], [0.635, 4.151, 10.148], [8.563, 4.352, 5.227], [3.924, 6.889, 12.018], [5.712, 1.647, 7.611], [4.327, 8.271, 9.823], [5.797, 2.002, 6.04], [7.904, 6.208, 11.742], [2.737, 7.598, 7.841], [9.898, 2.016, 5.532], [6.918, 4.253, 22.851], [8.392, 11.252, 24.235], [0.801, 9.169, 16.833], [8.394, 4.252, 24.235], [0.554, 9.502, 23.132], [6.696, 6.145, 17.13], [-0.812, 6.0, 24.603], [1.668, 7.752, 22.848], [3.048, 2.501, 20.814], [4.388, 7.754, 22.654], [7.246, 2.504, 24.664], [1.995, 6.002, 24.662], [6.916, 7.756, 22.852], [1.614, 9.612, 14.147], [4.157, 4.285, 20.537], [1.535, 9.455, 19.209], [-0.813, 9.503, 24.606], [5.498, 9.486, 21.043], [4.387, 11.253, 22.654], [4.097, 11.248, 20.529], [0.23, 4.232, 18.97], [-1.119, 7.767, 20.543], [-0.859, 4.252, 22.647], [4.436, 2.502, 24.611], [1.67, 4.253, 22.847], [7.247, 9.505, 24.664], [3.141, 4.251, 24.238], [2.718, 4.272, 19.082], [5.805, 2.504, 23.139], [1.994, 2.503, 24.661], [8.492, 7.968, 15.877], [8.024, 11.097, 18.86], [5.806, 6.003, 23.138], [5.513, 11.229, 19.109], [4.124, 7.754, 20.524], [-1.079, 11.218, 20.498], [-0.862, 11.251, 22.648], [9.343, 4.083, 16.667], [-0.861, 7.753, 22.649], [7.248, 6.005, 24.663], [6.784, 9.531, 19.504], [5.803, 9.504, 23.141], [0.557, 6.001, 23.132], [0.289, 2.443, 20.927], [1.553, 6.032, 19.32], [1.627, 2.516, 19.366], [5.556, 6.062, 20.931], [3.138, 11.252, 24.238], [2.674, 11.274, 18.971], [7.978, 5.276, 14.568], [0.322, 9.545, 20.94], [6.842, 5.987, 19.274], [0.556, 2.503, 23.132], [8.392, 7.753, 24.235], [7.967, 4.271, 19.017], [4.436, 6.002, 24.608], [5.508, 4.272, 19.059], [3.139, 7.751, 24.238], [4.391, 4.252, 22.654], [6.758, 2.551, 19.294], [8.281, 6.025, 20.733], [3.263, 9.755, 16.383], [1.994, 9.502, 24.66], [2.986, 9.463, 20.674], [-0.813, 2.503, 24.603], [5.551, 2.524, 20.975], [0.289, 5.945, 20.964], [8.274, 2.438, 20.672], [-1.127, 4.244, 20.499], [1.666, 11.253, 22.848], [6.916, 11.254, 22.851], [4.435, 9.502, 24.613], [8.99, 3.022, 14.588], [2.807, 7.711, 18.79], [8.246, 9.543, 20.898], [2.882, 7.22, 15.303], [0.277, 7.748, 19.116], [4.383, 1.722, 15.508], [1.441, 8.249, 15.28], [0.149, 11.068, 18.849], [6.676, 2.419, 17.13], [3.005, 6.07, 20.78], [-0.507, 1.218, 15.538], [5.986, 7.368, 14.821], [4.502, 8.076, 16.769], [0.209, 7.28, 14.618], [0.588, 4.221, 16.728], [7.984, 7.885, 18.994], [7.063, 1.557, 14.524], [1.5, 2.705, 17.263], [0.822, 3.92, 14.997], [1.21, 5.83, 17.154], [7.387, 6.644, 15.545], [2.068, 0.945, 15.716], [9.159, 10.152, 16.902], [8.793, 8.839, 11.918], [5.477, 7.886, 18.985], [6.021, 1.299, 15.936]]}, "run_times": ["melt and quench of 2 cells with the learned potential PET-MAD, 64 runs (170 atoms): 2,538 to 6,444 s each on 4 vCPUs (AMD EPYC, Intel Xeon).", "r²SCAN relaxation, 128 runs (170 atoms): 143 to 1,009 s each on 16 vCPUs (AMD EPYC, Intel Xeon).", "HSE06 single point, 4 runs (170 atoms): 505 to 1,265 s each on 16 vCPUs (AMD EPYC, Intel Xeon)."]}